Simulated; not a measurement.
{"formula": "Zr3S", "space_group": "I-4", "property": "optical response and colour of a metal", "method": {"name": "r²SCAN", "program": "dft", "known_error": "In our tests on 21 metals, its reflectance near 633 nm missed the measured one by 4 percentage points in the median, but by 19 to 28 in copper, TiN and AuAl₂, and in an earlier test by 38 in VN."}, "notes": ["The spectrum is that of independent particles, without local fields or spin–orbit coupling. The free electrons' damping isn't calculated, but taken as 0.1 eV. The transitions between bands are smeared by 0.1 eV, and their lifetimes, which would smooth peaks and dips, are left out.", "A reflectance is a flat surface's at normal incidence, and the colour is that of its mirror reflection in daylight. They and ε are means over polarisations. The film is free-standing and has that mean ε, and the sunlight is AM1.5G. The sphere is far smaller than the wavelength, and a value for a range is a mean over photon energy.", "The lowest plasmon is taken as the first energy at which ε₁ rises through zero with an ε₂ under 2, or under 5 if that zero is sharp. The strongest peak of energy loss can lie far higher. Over 8 eV ε₁ often grazes zero, so the plasmon can be many eV wide, and another zero could have counted. Its energy hasn't been tested against measurement."], "structure": {"cell": {"a": 10.881, "c": 5.266}, "sites": [["Zr", "8g", 0.0232, 0.1363, 0.2281], ["Zr", "8g", 0.0862, 0.6052, 0.0165], ["Zr", "8g", 0.1795, 0.7164, 0.5113], ["S", "8g", 0.0398, 0.2081, 0.7232]], "relaxed_in": "r²SCAN", "starting_structure": "a calculated one from the Alexandria database"}, "values": {"unscreened_plasma_energy_of_free_electrons_eV": 1.55, "polarisation_of_plasmon_and_onset": "none, as they are those of the mean ε", "lowest_plasmon_eV": 18.78, "interband_onset_eV": null, "reflectance_percent": {"450 nm": 55, "550 nm": 57, "633 nm": 58, "650 nm": 58}, "permittivity_at_633_nm": {"ε1": -0.82, "ε2": 25}, "interband_ε2": {"0.5 eV": 76, "0.75 eV": 54, "1 eV": 40, "1.25 eV": 36, "1.5 eV": 32, "2 eV": 25, "3 eV": 15, "5 eV": 7.7}, "plasmonic_quality_−ε1/ε2_at_633_nm": 0.03, "colour_CIELAB": {"L*": 80, "a*": 0, "b*": 2, "C*": 2}, "sunlight_absorbed_by_an_opaque_piece_percent": 40, "daylight_through_a_10_nm_film_percent": 19, "width_of_hyperbolic_range_eV": 0.0, "absorption_of_a_small_sphere_in_water_um2_per_um3": {"400 to 700 nm": 13, "700 to 1350 nm": 4.2}, "mean_interband_ε2_from_800_to_2500_nm": 45}, "ground_state": {"method": "r²SCAN", "program": "dft", "energy_above_hull_meV_per_atom": 58, "magnetic_order": "none"}, "notes_on_the_results": {"notes": ["The mean ε₁ first rises through zero at 0.89 eV, but with an ε₂ of 45 that is too damped to count as a plasmon. The lowest zero that is sharp, or has little loss, is the plasmon at 18.78 eV.", "The mean ε₂ of the transitions between bands is already over 1 at 0.3 eV, the lowest energy that is looked at, so no onset is given. A clear window, in which it stays under 1 just above the plasmon, is looked for only where the plasmon lies under 5 eV.", "At 633 nm, by axis, ε is 0.66 + 25i across c and −3.8 + 26i along c. Depending on the polarisation, it reflects 57% across c and 60% along c, a contrast of 4 points by the unrounded values.", "The absorption of a small sphere of it in water has no strong, clear peak between 0.5 and 5 eV, but rises to 67 μm² per μm³ by 5 eV. The sphere's plasmon needs ε₁ near −3.5 and a small ε₂.", "From 1.38 eV to 2.05 eV, ε₁ is negative for one polarisation and positive for another, and that is the widest of several such stretches. But to count as hyperbolic it has to be larger in size than ε₂ in both, and no such range is 0.05 eV wide. Within that stretch it comes nearest at 1.58 eV, where ε is 2.0 + 30i across c and −2.1 + 33i along c.", "The remaining notes are on the crystal's structure and ground state.", "Another structure of this formula, one from Alexandria in space group Cmcm, lies 30 meV per atom below the crystal."]}, "run_times": {"this_property": ["r²SCAN single point with independent-particle optics (16 atoms, 192 k-points, 235 bands, k·p interpolation between the k-points): 4.5 min on 4 vCPUs (AMD EPYC)."]}}